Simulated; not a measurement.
{"formula": "Cu5Zn2Si", "space_group": "I4/mmm", "property": "electric field gradients and quadrupole couplings", "method": {"name": "r²SCAN", "program": "dft", "known_error": "In our tests on 74 crystals, 83 quadrupole couplings of various elements lay typically 10% from the measured ones, and within 25% four times in five, though small ones can be far off."}, "notes": ["The gradients are for atoms at rest. Vzz is the tensor's principal value of largest size. A coupling is the size of eQVzz/h, for the isotope's tabulated quadrupole moment Q (Stone, IAEA, INDC(NDS)-0833, 2021). A site's number counts its element's sites in the structure's order."], "caution": "Some of these results are doubtful; see the notes after them.", "values": {"sites": {"Cu1": {"Vzz_1e21_V_per_m2": -1.71, "asymmetry": 0.0, "Vzz_axis": "along c", "isotope": "63Cu", "quadrupole_coupling_size_MHz": 9.12, "highest_NQR_line_MHz": 4.56}, "Cu2": {"Vzz_1e21_V_per_m2": -2.49, "asymmetry": 0.47, "Vzz_axis": "at right angles to c", "isotope": "63Cu", "quadrupole_coupling_size_MHz": 13.2, "highest_NQR_line_MHz": 6.86}, "Zn": {"Vzz_1e21_V_per_m2": -0.08, "asymmetry": 0.0, "isotope": "67Zn", "quadrupole_coupling_size_MHz": 0.247, "highest_NQR_line_MHz": 0.074}, "Si": {"Vzz_1e21_V_per_m2": 0.55, "asymmetry": 0.0}}}, "structure": {"cell": {"a": 3.744, "c": 13.73}, "sites": [["Cu", "2a", 0, 0, 0], ["Cu", "8g", 0, 0.5, 0.1205], ["Zn", "4e", 0, 0, 0.2472], ["Si", "2b", 0, 0, 0.5]], "relaxed_in": "r²SCAN", "starting_structure": "a calculated one from the Alexandria database"}, "ground_state": {"method": "r²SCAN", "program": "dft", "energy_above_hull_meV_per_atom": 27, "magnetic_order": "none"}, "notes_on_the_results": {"notes": ["By Löwdin's projections, Cu1's d orbitals hold 9.76 electrons, and dxy + dx²−y² − (dxz + dyz)/2 − dz² is −0.03, with z along the axis of Vzz; Cu2's d orbitals hold 9.77 electrons, and dxy + dx²−y² − (dxz + dyz)/2 − dz² is −0.03, with z along the axis of Vzz. These counts move charge from anions to cations, so they compare only between sites with like neighbours, and to about 0.03 electron. A positive imbalance makes Vzz more positive, but uneven p orbitals, which aren't counted, often outweigh it.", "At Zn and Si, a coarser mesh of k-points may change the gradient by up to a quarter, or by 0.04 × 10²¹ V/m² where it is small."]}, "run_times": {"this_property": ["r²SCAN single point with electric field gradients (8 atoms, 4,096 k-points): 18 s on 16 vCPUs (AMD EPYC).", "r²SCAN single point with electric field gradients (8 atoms, 1,944 k-points): 28 s on 4 vCPUs (AMD EPYC).", "r²SCAN single point (8 atoms, 1,125 k-points): 25 s on 4 vCPUs (AMD EPYC).", "Together these used 8.3 vCPU-minutes."]}}